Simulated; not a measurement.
{"formula": "Pd4PtAg3", "space_group": "C2/m", "property": "optical response and colour of a metal", "method": {"name": "r²SCAN", "program": "dft", "known_error": "In our tests on 21 metals, its reflectance near 633 nm missed the measured one by 4 percentage points in the median, but by 19 to 28 in copper, TiN and AuAl₂, and in an earlier test by 38 in VN."}, "notes": ["The spectrum is that of independent particles, without local fields or spin–orbit coupling. The free electrons' damping isn't calculated, but taken as 0.1 eV. The transitions between bands are smeared by 0.1 eV, and their lifetimes, which would smooth peaks and dips, are left out.", "A reflectance is a flat surface's at normal incidence, and the colour is that of its mirror reflection in daylight. They and ε are means over polarisations. The film is free-standing and has that mean ε, and the sunlight is AM1.5G. The sphere is far smaller than the wavelength, and a value for a range is a mean over photon energy.", "r²SCAN puts the filled d bands of Ag too high, so any transitions from them begin too low, in a true metal by some tenths of an eV.", "The lowest plasmon is taken as the first energy at which ε₁ rises through zero with an ε₂ under 2, or under 5 if that zero is sharp."], "structure": {"cell": {"a": 9.733, "b": 5.615, "c": 4.903, "beta": 109.94}, "sites": [["Pd", "4e", 0.25, 0.25, 0], ["Pd", "4i", 0.2468, 0, 0.4907], ["Pt", "2a", 0, 0, 0], ["Ag", "2b", 0, 0.5, 0], ["Ag", "4h", 0, 0.2498, 0.5]], "relaxed_in": "r²SCAN", "starting_structure": "a calculated one from the Alexandria database"}, "values": {"unscreened_plasma_energy_of_free_electrons_eV": 5.05, "least_unscreened_plasma_energy_over_polarisations_eV": 4.75, "polarisation_of_plasmon_and_onset": "none, as they are those of the mean ε", "lowest_plasmon_eV": null, "interband_onset_eV": null, "reflectance_percent": {"450 nm": 57, "550 nm": 62, "633 nm": 66, "650 nm": 66}, "permittivity_at_633_nm": {"ε1": -11, "ε2": 17}, "interband_ε2": {"0.5 eV": 64, "0.75 eV": 42, "1 eV": 34, "1.25 eV": 28, "1.5 eV": 23, "2 eV": 16, "3 eV": 9.7, "5 eV": 5.0}, "plasmonic_quality_−ε1/ε2_at_633_nm": 0.62, "colour_CIELAB": {"L*": 83, "a*": 1, "b*": 5, "C*": 5}, "sunlight_absorbed_by_an_opaque_piece_percent": 32, "daylight_through_a_10_nm_film_percent": 27, "width_of_hyperbolic_range_eV": 0.0, "absorption_of_a_small_sphere_in_water_um2_per_um3": {"400 to 700 nm": 20, "700 to 1350 nm": 4.4}, "mean_interband_ε2_from_800_to_2500_nm": 36}, "ground_state": {"method": "r²SCAN", "program": "dft", "energy_above_hull_meV_per_atom": 31, "magnetic_order": "none"}, "notes_on_the_results": {"notes": ["The free electrons' plasma energy is 5.05 eV (5.3 along b, 5.1 nearly perpendicular to the bc plane and 4.7 at 9° from c). The mean ε₁ first rises through zero at 7.06 eV, but with an ε₂ of 2.4 that is too damped to count as a plasmon. With such a loss a zero counts only if its width is under a fifth of its energy, and this one's width is 4.98 eV. The mean ε has no plasmon up to 24 eV.", "The mean ε₂ of the transitions between bands is already over 1 at 0.3 eV, the lowest energy that is looked at, so no onset is given.", "At 633 nm, depending on the polarisation, the reflectance runs from 64 to 68%, a contrast of 4 points.", "The absorption of a small sphere of it in water has no strong, clear peak between 0.5 and 5 eV, but rises to 97 μm² per μm³ by 5 eV. The sphere's plasmon needs ε₁ near −3.5 and a small ε₂."]}, "run_times": {"this_property": ["r²SCAN single point with independent-particle optics (8 atoms, 512 k-points, 139 bands, k·p interpolation between the k-points): 3.6 min on 4 vCPUs (AMD EPYC)."]}}